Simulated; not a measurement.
{"formula": "Sr5Ge5Si2", "space_group": "C2/m", "property": "relaxed structure and formation energy", "method": {"name": "r²SCAN", "program": "dft", "known_error": "On alloys and other crystals with few anions or none in our tests, it missed measured formation enthalpies by 0.05 eV per atom and volumes by 1.5% on average. Its competing phases and elements may have used any of our builds. Put on one zero, their energies agreed within 0.13 meV per atom in nine of ten, but about one magnetic run in fifty ended in another state."}, "notes": ["A learned potential took the relaxation's first steps, and DFT finished it. No distortion of lower symmetry was looked for, except any that an order of spins or orbitals brings, so the crystal may be unstable against one.", "The hull is built from a list of measured and predicted phases of these elements, in the same method. Most of those were relaxed by a learned potential and then loosely by DFT, which in a few left the potential's cell as it was.", "The states at the Fermi level are averaged over about 0.1 eV.", "A label such as Sr1 counts that element's sites, in the structure's order.", "The formation energy is relative to fcc Sr (ferromagnetic in r²SCAN, unlike the real metal; the moments lower that metal by about 8 meV per Sr atom), diamond Ge and diamond Si.", "Our list of phases has no other structure of this formula, so none was compared."], "structure": {"cell": {"a": 16.187, "b": 4.003, "c": 11.987, "beta": 124.29}, "sites": [["Sr", "2a", 0, 0, 0], ["Sr", "4i", 0.3118, 0, 0.4174], ["Sr", "4i", 0.3767, 0, 0.1803], ["Ge", "2c", 0, 0, 0.5], ["Ge", "4i", 0.07, 0, 0.3236], ["Ge", "4i", 0.3024, 0, 0.8648], ["Si", "4i", 0.3797, 0, 0.7433]], "relaxed_in": "r²SCAN", "before_relaxation": {"source": "a calculated one from the Alexandria database", "space_group": "C2/m", "cell": {"a": 16.242, "b": 4.036, "c": 12.06, "beta": 124.42}, "sites": [["Sr", "2a", 0, 0, 0], ["Sr", "4i", 0.3098, 0, 0.4165], ["Sr", "4i", 0.3765, 0, 0.178], ["Ge", "2c", 0, 0, 0.5], ["Ge", "4i", 0.0696, 0, 0.3256], ["Ge", "4i", 0.3015, 0, 0.864], ["Si", "4i", 0.382, 0, 0.7451]]}}, "values": {"formation_energy_eV_per_atom": -0.517, "energy_above_hull_meV_per_atom": 92, "cohesive_energy_eV_per_atom": 3.66, "band_gap_eV": 0.0, "states_at_fermi_level_per_eV_per_atom": 0.31, "unenhanced_sommerfeld_coefficient_mJ_per_K2_per_mol_of_atoms": 0.73, "density_g_per_cm3": 4.44, "volume_Å3_per_atom": 26.74, "magnetic_order": "none", "dimensions_of_bonding": 3, "is_polar": false, "nearest_neighbours_Å": {"Ge–Si": 2.4, "Ge–Ge": 2.91, "Sr–Si": 3.24, "Sr–Ge": 3.26}, "neighbours": {"Sr1": "4 Si at 3.24 Å and 6 Ge (4 at 3.32 and 2 at 3.37 Å)", "Sr2": "3 Si (2 at 3.26 and 1 at 3.41 Å), 7 Ge at 3.26 to 3.44 Å and 1 Sr at 3.54 Å", "Sr3": "7 Ge (5 at 3.26 to 3.31 and 2 at 3.75 Å), 1 Si at 3.51 Å and 3 Sr (1 at 3.54 and 2 at 4.00 Å)", "Ge1": "2 Ge at 2.91 Å (180° apart) and 8 Sr (4 at 3.30 and 4 at 3.75 Å)", "Ge2": "2 Si at 2.46 Å (109° apart), 1 Ge at 2.91 Å and 6 Sr at 3.26 to 3.41 Å", "Ge3": "1 Si at 2.40 Å and 7 Sr at 3.26 to 3.44 Å", "Si": "3 Ge (1 at 2.40 and 2 at 2.46 Å) and 6 Sr at 3.24 to 3.51 Å"}, "lowest_mixture_of_other_formulas": [{"formula": "SrGe", "space_group": "Cmcm", "share_of_atoms": 0.5, "formation_energy_eV_per_atom": -0.721, "structure_is_from": "the Materials Project"}, {"formula": "SrGe2", "space_group": "P-3m1", "share_of_atoms": 0.25, "formation_energy_eV_per_atom": -0.572, "structure_is_from": "the Materials Project"}, {"formula": "SrSi2", "space_group": "P4_132", "share_of_atoms": 0.25, "formation_energy_eV_per_atom": -0.424, "structure_is_from": "the Materials Project"}], "energy_above_that_mixture_meV_per_atom": 92}, "notes_on_the_results": {"notes": ["No moments survive from a start with parallel spins."]}, "run_times": {"relaxation_and_ground_state": ["The learned potential PET-MAD, first guess at the structure, which DFT may not use (12 atoms): 14 s on 4 vCPUs (AMD EPYC).", "r²SCAN single point, 2 runs (12 atoms): 7 s (108 k-points, light settings) and 23 s (36 k-points, spin-polarised) on 4 vCPUs.", "r²SCAN single point, 2 runs (12 atoms): 9 s (108 k-points, spin-polarised, light settings) and 13 s (300 k-points) on 16 vCPUs (AMD EPYC).", "r²SCAN relaxation, 2 runs (12 atoms): 20 s (144 k-points, 6 steps) and 20 s (300 k-points, 5 steps) on 16 vCPUs (AMD EPYC).", "r²SCAN single point with band energies (12 atoms, 144 k-points, bands at 232 k-points): 15 s on 16 vCPUs (AMD EPYC).", "Together these used 23 vCPU-minutes."]}}